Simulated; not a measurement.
{"material": "amorphous SiO₂/largely crystalline HfO₂ with an oxide layer of 75% Mo and 25% Pb", "family": "dipole layers between amorphous silica and largely crystalline hafnia", "design": {"dopant": "Mo", "codopant": "Pb", "share": 25}, "added_cations_1e14_per_cm2": {"Mo": 5.44, "Pb": 1.81}, "method": "Learned potentials made this structure. NEP89 quenched the two films, and PET-MAD relaxed them, and then, with every mass set to 25 u, melted the middle of the stack at 5000 K, held it at 3200 K for 4.5 ps, cooled it to 1400 K in 9 ps and then to 100 K, and relaxed it. r²SCAN at 500 eV (PAW, Γ point, dipole correction) then relaxed it for up to 12 steps, towards 0.12 eV/Å. Atoms tagged 0 stayed where the potentials put them, and those tagged 2 moved as one body. The undoped stacks' and crystalline oxides' values were calculated beforehand in the DFT code, with the same PAW files. A threshold shift is the vacuum step of a blank, which is the same stack with a layer of HfO₂, less this stack's.", "check_against_measurements": "This method missed its check: for six elements, differences between mean shifts were 0.32 V off, where 0.25 was allowed and predicting no change gives 0.44. That supports a large change's direction, and not its size. The other quantities are unchecked. No measured shift was compared for Mo. No measured shift was compared for Pb.", "limits": "There is no silicon channel, gate metal or fixed charge, and the layer was put at the interface by hand. The potentials have no explicit long-range electrostatics. PET-MAD's energies favour large dipoles more than r²SCAN's do, so it probably exaggerates differences between layers. The slab's free faces can set its gap. The melt's height is fixed by an assumed volume for each oxide, which the added thickness mostly repeats.", "note": "This is one small glass. Its step scatters from glass to glass by 0.6 to 1.2 V, depending on the layer, so only the mean of many is a prediction. A state's shares are as the DFT code divides it among the atoms, and another division would give other shares.", "zero_of_the_shifts": "The blank only adds HfO₂ to HfO₂, which should shift nothing, yet its vacuum step lies 0.26 ± 0.05 V from that of the stack with no layer, for an unknown cause. So the zero of these shifts is unsure by about that much, and those from the blank were mostly more negative than the measured ones.", "threshold_shift_of_all_cells_V": {"mean": -0.467, "standard_error": 0.072, "cells": 124, "mean_from_the_stack_with_no_layer": -0.209}, "r2SCAN": {"vacuum_step_hafnia_less_silica_eV": -1.21, "slab_gap_eV": 2.869, "highest_filled_state_shares": {"Si": 0.0, "O": 0.96, "Hf": 0.04, "Mo": 0.0, "Pb": 0.0}, "lowest_empty_state_shares": {"Si": 0.0, "O": 0.4, "Hf": 0.02, "Mo": 0.56, "Pb": 0.02}, "threshold_shift_V": -0.622, "largest_force_left_eV_per_angstrom": 0.306, "dopants": {"Mo": {"effective_coordination_number": 4.0, "oxygen_bond_angstrom": 1.801, "share_of_its_oxygens_on_Si": 0.25, "share_of_its_oxygens_on_Hf": 0.29}, "Pb": {"effective_coordination_number": 3.42, "oxygen_bond_angstrom": 2.375, "share_of_its_oxygens_on_Si": 0.0, "share_of_its_oxygens_on_Hf": 0.38}}, "Si_O_Si_bridges": 42, "oxygens_on_one_Si": 12, "O_O_bonds": 0}, "structure_from_the_learned_potentials": {"cell_angstrom": [10.5, 10.5, 31.0], "elements": "Si O O O O Si O Si O O O O O O O O Si O O O O Si Si O Si Si Si Si O O O O O O O O O Si O O O Si Si O O O Si O Si Si Si Si O O Si O O O O O O O Si Si O O Si Si O Si O O Hf O O O Hf O O Hf O Hf Hf Hf O O O Hf Hf Hf O O O O O O O O O O O Hf O Hf Hf O O O Hf Hf O Hf O Hf O O O O O Hf Hf O O O O O Hf O O O O Hf Hf O Hf O O O O O O O Hf Hf O O Mo O O Pb O O O O Mo O O O O O O Pb Mo O O O O Mo O Mo O Mo", "tags": "1111100110011010000000000111011101111111110010011001101101101011000000012121111111212112121212121221222211211111112122222122211122122111222212221111111111111111111111111111", "positions_angstrom": [[1.785, 9.449, 11.537], [5.387, 3.729, 10.903], [3.654, 9.482, 18.57], [2.395, 7.925, 11.321], [4.157, 0.331, 10.474], [8.188, 0.898, 7.022], [1.486, 5.811, 5.373], [3.981, 0.881, 11.984], [9.212, 7.226, 12.228], [5.612, 6.841, 7.369], [10.018, 4.666, 8.632], [7.807, 3.1, 9.76], [9.573, 4.764, 13.494], [2.063, 1.444, 7.993], [8.936, 9.065, 10.408], [3.98, 1.221, 6.044], [5.26, 0.381, 6.615], [0.76, 6.857, 7.688], [5.217, 0.581, 8.216], [10.128, 4.132, 6.126], [8.543, 2.496, 7.348], [6.962, 6.324, 8.168], [1.515, 7.2, 6.282], [6.756, 0.891, 6.21], [4.861, 9.972, 9.324], [2.077, 6.289, 11.439], [9.013, 2.14, 10.42], [8.708, 3.8, 12.574], [9.312, 0.175, 6.048], [3.588, 2.46, 12.143], [7.63, 4.726, 11.785], [1.057, 6.192, 12.694], [3.102, 7.544, 6.496], [0.323, 9.327, 12.262], [5.498, 0.69, 12.667], [2.78, 10.374, 12.494], [6.265, 9.395, 9.952], [10.129, 8.291, 18.668], [1.567, 10.305, 10.165], [10.22, 1.584, 9.458], [6.553, 5.509, 9.494], [4.294, 3.959, 12.085], [1.259, 4.335, 6.086], [4.125, 8.691, 8.631], [1.485, 5.797, 10.001], [7.865, 5.227, 7.302], [2.407, 1.551, 6.363], [8.212, 9.608, 12.904], [10.045, 6.311, 13.298], [0.943, 5.465, 8.509], [9.067, 4.085, 7.381], [7.75, 9.157, 9.325], [8.184, 1.037, 11.264], [0.387, 9.993, 7.912], [9.292, 8.818, 11.951], [7.42, 3.224, 17.296], [1.448, 0.438, 5.667], [7.868, 2.589, 13.31], [5.082, 4.291, 13.48], [7.754, 7.709, 8.601], [9.732, 3.102, 11.52], [8.077, 10.421, 8.367], [6.853, 4.249, 10.449], [5.629, 5.213, 14.688], [0.643, 8.482, 5.729], [5.111, 9.277, 6.29], [0.287, 9.986, 6.289], [4.492, 8.036, 7.174], [2.027, 2.975, 5.629], [0.948, 0.635, 8.913], [1.867, 4.512, 7.589], [3.299, 5.224, 11.762], [8.356, 9.731, 24.089], [7.257, 6.001, 17.776], [4.475, 9.724, 25.575], [9.085, 2.732, 21.922], [9.809, 0.86, 21.429], [7.192, 5.456, 14.893], [0.578, 9.52, 21.414], [2.048, 6.093, 20.404], [2.048, 4.376, 15.712], [4.687, 7.948, 21.451], [0.521, 0.969, 25.186], [8.319, 6.701, 16.118], [7.241, 0.982, 23.805], [5.655, 10.172, 16.937], [3.689, 2.377, 15.077], [5.773, 0.977, 25.199], [7.212, 6.242, 19.804], [3.113, 6.215, 24.094], [3.283, 2.699, 21.933], [1.666, 9.717, 25.613], [8.502, 6.336, 21.825], [4.475, 6.218, 25.576], [0.809, 4.175, 20.344], [1.668, 6.214, 25.613], [8.601, 0.721, 19.904], [6.92, 6.23, 25.627], [1.67, 2.715, 25.612], [5.863, 9.782, 21.774], [4.525, 4.474, 23.611], [0.523, 7.967, 25.19], [4.521, 0.972, 23.614], [0.522, 4.467, 25.189], [2.278, 2.819, 19.954], [5.127, 4.624, 16.185], [4.478, 2.726, 25.568], [2.973, 7.909, 20.286], [7.279, 9.757, 20.322], [9.946, 7.863, 21.535], [4.887, 2.535, 17.932], [4.772, 1.057, 21.509], [3.404, 4.528, 20.044], [9.741, 4.615, 21.504], [9.768, 0.981, 23.602], [0.748, 9.477, 18.581], [9.773, 7.976, 23.606], [4.526, 7.966, 23.617], [9.726, 9.73, 25.56], [5.772, 4.477, 25.201], [8.358, 6.23, 24.094], [3.401, 6.172, 22.012], [7.243, 7.978, 23.809], [6.921, 2.728, 25.621], [6.918, 9.728, 25.618], [4.622, 7.381, 17.246], [4.801, 4.393, 21.502], [3.339, 9.83, 21.898], [1.994, 0.967, 23.798], [9.727, 6.225, 25.568], [6.155, 8.063, 19.889], [8.356, 2.731, 24.09], [3.111, 9.718, 24.096], [8.568, 9.635, 21.978], [2.145, 9.898, 20.168], [5.851, 6.139, 21.416], [9.77, 4.479, 23.605], [1.999, 7.965, 23.804], [7.243, 4.484, 23.81], [1.995, 4.466, 23.799], [0.633, 6.228, 21.901], [9.729, 2.727, 25.562], [5.774, 7.974, 25.203], [3.111, 2.718, 24.091], [3.433, 1.094, 19.875], [4.836, 6.65, 14.572], [2.376, 2.444, 16.149], [6.92, 8.13, 15.693], [8.772, 8.328, 19.707], [9.593, 3.317, 18.312], [3.028, 0.851, 17.075], [1.902, 2.983, 17.986], [9.554, 7.945, 17.239], [2.064, 5.827, 18.244], [4.605, 0.366, 18.091], [1.74, 7.182, 15.921], [8.67, 4.765, 19.807], [10.046, 5.262, 16.919], [1.015, 1.653, 15.443], [0.972, 1.314, 20.424], [5.855, 2.706, 21.523], [1.598, 9.578, 16.05], [5.926, 3.951, 17.699], [9.801, 6.965, 14.734], [5.827, 0.538, 19.536], [5.911, 4.611, 19.414], [3.848, 9.207, 15.25], [5.084, 8.057, 15.774], [7.307, 0.604, 14.726], [7.315, 0.778, 13.061], [0.349, 7.188, 19.655], [1.309, 5.693, 16.68]]}, "structure_after_r2SCAN": {"cell_angstrom": [10.5, 10.5, 31.0], "elements": "Si O O O O Si O Si O O O O O O O O Si O O O O Si Si O Si Si Si Si O O O O O O O O O Si O O O Si Si O O O Si O Si Si Si Si O O Si O O O O O O O Si Si O O Si Si O Si O O Hf O O O Hf O O Hf O Hf Hf Hf O O O Hf Hf Hf O O O O O O O O O O O Hf O Hf Hf O O O Hf Hf O Hf O Hf O O O O O Hf Hf O O O O O Hf O O O O Hf Hf O Hf O O O O O O O Hf Hf O O Mo O O Pb O O O O Mo O O O O O O Pb Mo O O O O Mo O Mo O Mo", "tags": "1111100110011010000000000111011101111111110010011001101101101011000000012121111111212112121212121221222211211111112122222122211122122111222212221111111111111111111111111111", "positions_angstrom": [[1.791, 9.455, 11.523], [5.4, 3.706, 10.872], [3.328, 9.614, 18.364], [2.407, 7.936, 11.308], [4.142, 0.316, 10.471], [8.188, 0.898, 7.022], [1.486, 5.811, 5.373], [3.987, 0.889, 11.974], [9.222, 7.247, 12.376], [5.612, 6.841, 7.369], [10.018, 4.666, 8.632], [7.817, 3.093, 9.74], [9.588, 4.732, 13.477], [2.063, 1.444, 7.993], [8.914, 9.016, 10.445], [3.98, 1.221, 6.044], [5.26, 0.381, 6.615], [0.76, 6.857, 7.688], [5.217, 0.581, 8.216], [10.128, 4.132, 6.126], [8.543, 2.496, 7.348], [6.962, 6.324, 8.168], [1.515, 7.2, 6.282], [6.756, 0.891, 6.21], [4.861, 9.972, 9.324], [2.102, 6.298, 11.41], [9.009, 2.127, 10.41], [8.712, 3.786, 12.556], [9.312, 0.175, 6.048], [3.59, 2.467, 12.097], [7.646, 4.715, 11.76], [1.086, 6.174, 12.663], [3.102, 7.544, 6.496], [0.335, 9.332, 12.261], [5.491, 0.704, 12.66], [2.768, 10.392, 12.492], [6.264, 9.395, 9.95], [9.973, 8.416, 18.554], [1.57, 10.305, 10.156], [10.217, 1.577, 9.447], [6.56, 5.507, 9.491], [4.296, 3.964, 12.036], [1.259, 4.335, 6.086], [4.125, 8.691, 8.631], [1.483, 5.81, 9.988], [7.865, 5.227, 7.302], [2.407, 1.551, 6.363], [8.239, 9.635, 12.94], [10.106, 6.256, 13.321], [0.943, 5.465, 8.509], [9.067, 4.085, 7.381], [7.75, 9.154, 9.334], [8.178, 1.028, 11.254], [0.387, 9.993, 7.912], [9.295, 8.821, 11.994], [7.221, 3.27, 17.23], [1.448, 0.438, 5.667], [7.873, 2.59, 13.307], [5.07, 4.357, 13.411], [7.754, 7.709, 8.601], [9.734, 3.082, 11.507], [8.077, 10.421, 8.367], [6.861, 4.236, 10.43], [5.563, 5.31, 14.613], [0.643, 8.482, 5.729], [5.111, 9.277, 6.29], [0.287, 9.986, 6.289], [4.492, 8.036, 7.174], [2.027, 2.975, 5.629], [0.948, 0.635, 8.913], [1.867, 4.512, 7.589], [3.323, 5.237, 11.687], [8.057, 9.844, 23.954], [7.024, 6.061, 17.685], [4.177, 9.837, 25.44], [8.816, 2.853, 21.787], [9.528, 0.981, 21.289], [7.15, 5.467, 14.794], [0.305, 9.667, 21.32], [1.766, 6.218, 20.299], [1.65, 4.707, 15.698], [4.434, 8.065, 21.324], [0.223, 1.083, 25.051], [8.174, 6.582, 16.131], [6.942, 1.095, 23.671], [5.442, 10.182, 16.867], [3.449, 2.786, 14.956], [5.474, 1.09, 25.065], [6.954, 6.314, 19.765], [2.815, 6.328, 23.96], [2.999, 2.828, 21.778], [1.368, 9.83, 25.479], [8.213, 6.468, 21.657], [4.177, 6.332, 25.442], [0.578, 4.289, 20.262], [1.369, 6.328, 25.479], [8.328, 0.836, 19.768], [6.622, 6.344, 25.493], [1.372, 2.829, 25.478], [5.596, 9.887, 21.624], [4.227, 4.588, 23.477], [0.225, 8.081, 25.056], [4.223, 1.085, 23.479], [0.224, 4.581, 25.054], [2.03, 2.936, 19.85], [5.014, 4.759, 16.09], [4.18, 2.84, 25.434], [2.761, 8.026, 20.145], [7.013, 9.873, 20.14], [9.662, 8.018, 21.411], [4.7, 2.654, 17.841], [4.497, 1.146, 21.362], [3.141, 4.674, 19.873], [9.486, 4.731, 21.369], [9.47, 1.095, 23.467], [0.472, 9.675, 18.47], [9.474, 8.089, 23.472], [4.227, 8.08, 23.482], [9.427, 9.844, 25.425], [5.474, 4.59, 25.067], [8.06, 6.344, 23.96], [3.113, 6.275, 21.884], [6.945, 8.092, 23.674], [6.623, 2.842, 25.487], [6.62, 9.842, 25.484], [4.511, 7.556, 17.094], [4.509, 4.5, 21.37], [3.059, 9.954, 21.763], [1.696, 1.08, 23.663], [9.428, 6.338, 25.433], [5.929, 8.131, 19.78], [8.058, 2.845, 23.956], [2.813, 9.831, 23.962], [8.273, 9.731, 21.824], [1.854, 10.021, 20.025], [5.574, 6.241, 21.342], [9.472, 4.592, 23.471], [1.7, 8.079, 23.67], [6.945, 4.597, 23.676], [1.696, 4.58, 23.665], [0.345, 6.35, 21.803], [9.43, 2.84, 25.427], [5.476, 8.088, 25.069], [2.813, 2.832, 23.956], [3.156, 1.192, 19.708], [4.892, 6.794, 14.466], [2.113, 2.798, 16.003], [6.94, 8.187, 15.684], [8.546, 8.488, 19.459], [9.41, 3.38, 18.16], [2.95, 1.068, 16.762], [1.762, 3.087, 17.859], [9.708, 7.702, 17.147], [1.458, 5.975, 18.101], [4.32, 0.474, 17.92], [1.775, 7.505, 15.897], [8.461, 4.888, 19.659], [9.644, 5.158, 16.746], [0.807, 1.962, 15.269], [0.702, 1.449, 20.31], [5.556, 2.807, 21.424], [1.745, 9.807, 15.528], [5.751, 4.047, 17.625], [9.994, 6.802, 14.828], [5.534, 0.637, 19.406], [5.689, 4.695, 19.355], [3.926, 9.351, 14.934], [5.103, 8.229, 15.675], [7.276, 0.618, 14.736], [7.314, 0.793, 13.071], [0.164, 7.421, 19.653], [0.84, 6.129, 16.472]]}, "run_times": ["melt and quench of 2 cells with the learned potential PET-MAD, 64 runs (172 atoms): 2,298 to 9,386 s each on 4 vCPUs (AMD EPYC, Intel Xeon).", "r²SCAN relaxation, 128 runs (172 atoms): 112 to 1,208 s each on 16 vCPUs (AMD EPYC, Intel Xeon).", "HSE06 single point, 4 runs (172 atoms): 526 to 946 s each on 16 vCPUs (AMD EPYC, Intel Xeon)."]}